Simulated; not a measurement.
{"material": "amorphous Ti₃₉Y₃₅Zr₂₆ oxide", "nominal_atomic_percent": {"O": 64.6, "Ti": 13.81, "Y": 12.39, "Zr": 9.2}, "how_its_cells_were_made": "The learned potential PET-MAD-S 1.6 cooled 6 melts of about 98 atoms (starting temperature 3600 to 4300 K) at 80 to 250 K/ps, with its pressure corrected to DFT's, to 45% of their starting temperature, and then to 300 K in a few ps. VASP, in r²SCAN+rVV10 without spin, then relaxed each glass's atoms and volume at 0 K. Springs kept the hot anions from pairing. So fast a quench leaves more disorder than a real glass has, and the composition may really crystallise or unmix.", "cell": "Number 3 of 6. One cell's values scatter about the glass's.", "atoms_in_the_cell": {"O": 64, "Ti": 14, "Y": 12, "Zr": 9}, "structure": {"method": "A learned potential's quench, last relaxed in r²SCAN+rVV10 by our DFT code.", "cubic_cell_side_angstrom": 10.721, "positions_angstrom": {"O": [[1.98, 5.32, 4.46], [0.86, 2.21, 6.24], [2.96, 8.44, 7.1], [5.11, 6.17, 5.91], [1.71, 9.19, 10.71], [4.56, 0.2, 1.66], [1.79, 2.41, 3.77], [7.8, 0.87, 1.97], [2.75, 0.51, 5.96], [8.78, 1.77, 8.18], [5.55, 8.46, 3.69], [3.31, 6.29, 1.5], [0.22, 6.92, 5.29], [4.99, 2.0, 7.24], [7.81, 8.97, 9.49], [0.92, 9.62, 8.32], [10.47, 4.27, 4.0], [4.2, 3.01, 4.9], [8.09, 9.63, 3.75], [1.77, 0.94, 1.16], [8.27, 6.87, 3.32], [2.93, 4.49, 6.72], [10.15, 1.29, 3.63], [3.32, 4.14, 2.57], [7.84, 6.29, 6.4], [9.54, 7.89, 7.83], [5.34, 0.18, 4.68], [8.17, 2.22, 0.03], [3.9, 8.63, 1.24], [6.99, 3.72, 5.27], [3.36, 7.51, 9.64], [6.37, 0.39, 9.88], [10.62, 2.2, 9.99], [2.71, 10.69, 3.42], [0.0, 4.31, 8.48], [2.46, 1.92, 8.61], [7.66, 4.22, 8.5], [5.97, 2.11, 3.05], [3.98, 2.73, 0.4], [1.66, 8.61, 2.36], [9.73, 9.43, 1.5], [5.05, 4.97, 9.36], [9.67, 10.7, 9.86], [0.82, 6.36, 2.39], [3.33, 7.31, 4.02], [7.82, 10.19, 7.4], [0.57, 3.78, 1.48], [7.87, 1.23, 5.27], [9.05, 4.71, 10.64], [1.35, 6.53, 7.72], [1.45, 9.07, 4.91], [9.35, 3.82, 6.23], [6.76, 9.05, 1.47], [5.67, 6.72, 0.74], [0.56, 6.8, 10.55], [4.0, 10.18, 9.29], [7.18, 8.63, 5.86], [2.47, 4.83, 9.95], [8.63, 7.16, 0.72], [6.29, 4.11, 0.85], [10.21, 10.27, 6.0], [6.21, 7.35, 8.51], [8.39, 3.56, 2.64], [5.48, 5.85, 3.34]], "Ti": [[7.71, 8.21, 7.68], [4.8, 7.34, 2.27], [9.12, 3.25, 9.51], [2.03, 7.49, 0.91], [8.37, 8.4, 2.11], [2.67, 9.05, 8.95], [8.0, 0.29, 9.1], [2.7, 10.12, 1.63], [1.47, 7.28, 3.87], [7.16, 2.69, 1.65], [1.43, 4.05, 3.06], [7.8, 4.54, 6.72], [8.38, 10.19, 5.5], [0.99, 5.6, 9.23]], "Y": [[3.75, 1.99, 2.74], [5.62, 8.87, 10.26], [9.9, 0.93, 1.21], [9.59, 5.41, 1.93], [3.74, 9.33, 5.12], [0.6, 4.86, 6.17], [4.67, 1.55, 9.38], [0.18, 1.02, 8.09], [1.8, 2.8, 10.63], [7.13, 5.73, 10.1], [4.02, 6.22, 7.89], [9.97, 8.58, 10.1]], "Zr": [[2.92, 2.43, 6.68], [0.65, 8.37, 6.68], [9.09, 2.82, 4.41], [4.35, 4.8, 0.49], [5.88, 1.97, 5.42], [3.98, 5.11, 4.57], [6.75, 6.97, 4.7], [1.11, 0.58, 4.69], [6.29, 10.57, 2.82]]}}, "density": {"method": "The volume that VASP's r²SCAN+rVV10 gave after the learned potential's quench.", "known_error": "It was 4% from the measured density (root mean square) in 45 oxide glasses and dense films.", "g_per_cm3": 4.83}, "thermal_conductivity": {"method": "Calculated by the harmonic theory of Allen and Feldman, in r²SCAN+rVV10 without spin, by our plane-wave PAW DFT code. That relaxed the cell's atoms again at its volume, to 0.003 eV/Å, and found its force constants by perturbation theory, at 500 eV and Γ. They were interpolated to 4×4×4 wavevectors, with the long-ranged forces of the Born charges. A mode's diffusivity sums its couplings to the others by the heat flux, and we gave that sum's delta function a Gaussian's standard deviation of 1.2 meV, which is four spacings of the lower half of the modes. The modes have Bose–Einstein statistics, and the structure is frozen at every temperature. Anharmonicity, the long free paths of sound waves, any electrons' heat and a film's interfaces are left out.", "known_error": "It usually reads low, and it failed its check on films. For about 55 bulk oxide glasses at room temperature, it gave a median 0.8 of the measured value, and 0.65 to 1.1 for eight in ten. About a quarter of those were measured as diffusivities, which we multiplied by our own heat capacities. For 19 oxide and nitride films the median was 0.8 too, but that range was 0.5 to 1.6, and it predicted the changes between one laboratory's films no better than assuming none. In–Zn and In–Ga–Zn oxides read 0.45 to 0.75, and no oxide of Hf or Zr could be checked. Other temperatures are nearly unchecked, and the cold values can be much lower still, as Si₃N₄'s was at 100 K.", "at_300_k_w_per_m_k": 1.02, "along_x_y_and_z_at_300_k_w_per_m_k": [0.994, 1.08, 0.999], "by_temperature_w_per_m_k": {"100 K": 0.488, "150 K": 0.693, "200 K": 0.842, "250 K": 0.949, "300 K": 1.02, "400 K": 1.12, "500 K": 1.17, "600 K": 1.2}}, "dielectric_response": {"method": "Perturbation theory in r²SCAN+rVV10 by our DFT code, on a shifted 2×2×2 mesh, with the ions' part from the harmonic modes at Γ. One soft mode can dominate that part in a cell.", "known_error": "These weren't themselves checked against measurements. In 356 oxide cells both constants were a median 2% above those of a method in VASP, whose static constant erred by about 25% against measured oxides. That one was 1.6 to 1.8 times too high for five of nine films with much La or Zr, and only 0.4 to 0.6 of the four highest measured constants, those of Nb₂O₅, SrTa₂O₆, LaLuO₃ and a bismuth borate.", "electronic_dielectric_constant": 4.66, "static_dielectric_constant": 23.9, "mean_born_charges_e": {"O": -2.5, "Ti": 4.65, "Y": 3.99, "Zr": 5.2}}, "notes_on_the_results": {"remarks": ["2 of the 6 melts showed Bragg peaks at first, and ended amorphous only when cooled again, faster."]}, "run_times": ["r²SCAN+rVV10 relaxation, perturbation theory with a field and Allen–Feldman sums in our DFT code (99 atoms): 562 s on 16 vCPUs (AMD EPYC)."]}